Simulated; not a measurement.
{"formula": "C8H8N2O4S2", "space_group": "P2_1/c", "property": "effective masses", "method": {"name": "r²SCAN+rVV10 without spin–orbit coupling or phonons, as the bare bands' conductivity masses, averaged over each edge's carriers at 300 K", "program": "The DFT code and BoltzTraP2 26.3.1"}, "notes": ["A carrier's mass is the harmonic mean over directions.", "The distance to the next band is the least at one k-point, among the states within 0.1 eV of the edge.", "Coordinates of k are in the reciprocal axes of the conventional cell.", "The remaining notes are on the crystal's structure and ground state.", "In a crystal of molecules, the gap in r²SCAN+rVV10 was typically 35 to 45% narrower than by G₀W₀ in our tests."], "caution": "Some of these results are doubtful; see the notes after them.", "structure": {"cell": {"a": 6.976, "b": 12.026, "c": 6.218, "beta": 104.82}, "sites": [["C", "4e", 0.0096, 0.0633, 0.0052], ["C", "4e", 0.0661, 0.1336, 0.6466], ["C", "4e", 0.3358, 0.1105, 0.9401], ["C", "4e", 0.4039, 0.1499, 0.7435], ["H", "4e", 0.0806, 0.0902, 0.1743], ["H", "4e", 0.1346, 0.6034, 0.5505], ["H", "4e", 0.4834, 0.2288, 0.775], ["H", "4e", 0.4949, 0.0874, 0.6888], ["O", "4e", 0.2224, 0.1655, 0.572], ["O", "4e", 0.4317, 0.0918, 0.1282], ["N", "4e", 0.1324, 0.1006, 0.864], ["S", "4e", 0.1622, 0.6362, 1.007]], "relaxed_in": "r²SCAN+rVV10", "starting_structure": "a measured one from the Crystallography Open Database"}, "values": {"electron_mass_mₑ": 2.1, "electron_masses_by_direction_mₑ": {"at 17° from the normal to the bc plane": 1.0, "at 17° from c": 3.2, "along b": 9.8}, "electron_density_of_states_mass_mₑ": 2.9, "effective_density_of_conduction_states_at_300_K_per_cm3": 1.2e+20, "conduction_bottom_at": "zone-boundary point k = (0.5, 0, 0)", "distance_to_the_next_conduction_band_eV": 0.0, "hole_mass_mₑ": 12, "hole_masses_by_direction_mₑ": {"at 15° from [101]": 8.0, "at 9° from [10−1]": 12, "along b": 19}, "hole_density_of_states_mass_mₑ": 15, "effective_density_of_valence_states_at_300_K_per_cm3": 1.4e+21, "valence_top_at": "near k = (0.38, 0, −0.25)", "distance_to_the_next_valence_band_eV": 0.0}, "ground_state": {"method": "r²SCAN+rVV10", "program": "dft", "energy_above_hull_meV_per_atom": 242, "magnetic_order": "none"}, "notes_on_the_results": {"notes": ["HSE06 puts the valence top near k = (0.5, 0, −0.33), so the holes' masses may differ from these.", "The remaining notes are on the crystal's structure and ground state.", "The crystal's relaxation moved far from the starting structure.", "Its cell's c ends 12% shorter than in the measured structure from which it began. The calculation leaves out thermal and zero-point expansion."], "on_the_method": {"known_error": "We have no test on crystals of molecules or on bands as narrow as its holes', whose masses depend strongly on the functional, and whose real carriers often hop as small polarons."}}, "run_times": {"this_property": ["r²SCAN+rVV10 single point with band energies, 6 runs (48 atoms, 18 k-points): from 9 s (bands at 1 k-point) to 43 s (bands at 320 k-points) on 16 vCPUs, summing to 2.9 min.", "BoltzTraP2, band interpolation and Boltzmann transport (48 atoms, 10 bands, 538 irreducible k-points): 5 s on 4 vCPUs (AMD EPYC).", "Together these used 46 vCPU-minutes."]}}